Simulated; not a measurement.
{"formula": "Rh2S3", "space_group": "R-3c", "property": "lattice thermal conductivity", "of": {"temperature_K": 600}, "method": {"name": "the phonons' Boltzmann equation with three-phonon, four-phonon and isotope scattering, and wave-like tunnelling between branches, on forces from r²SCAN", "program": "The DFT code, phono3py 4.13 and FourPhonon 1.3, with our own scripts for the force constants", "known_error": "In our test of r²SCAN near 300 K on 44 crystals that are bonded in three dimensions, it lay typically 13% above single crystals' measured values and 50% above polycrystals', and one in ten was off by a factor of 2."}, "notes": ["The conductivity is a mean over directions, for the perfect lattice as it is at 0 K, whether or not that survives to this temperature.", "The force constants were fitted to the forces in 96 randomly displaced supercells, with Born charges found by perturbation theory with r²SCAN.", "The strongest bonds set the cubic forces' share, which says little of a loosely held atom.", "The carriers' medians are weighted by the heat that each mode carries, and that of the free path needn't be the product of the other two. These medians follow whichever modes still carry the heat, so more scattering can raise them.", "Branches are counted from the lowest at each wavevector.", "The phonons' mesh has 1,089 wavevectors, and a listed mode's share of the heat is that of all its equivalent wavevectors together. The modes nearest Γ also stand for the longer waves that the mesh misses, so their shares, and those of the lowest frequencies, depend on the mesh.", "Tunnelling between branches is in the conductivity, and is left out of the shares of the heat and of the medians.", "The grains' walls are taken to scatter every phonon. The values by axis within one grain include tunnelling.", "Wavevectors q are in the reciprocal axes of the conventional cell."], "structure": {"cell": {"a": 5.98, "c": 15.823}, "sites": [["Rh", "12c", 0, 0, 0.1502], ["S", "18e", 0.3003, 0, 0.25]], "relaxed_in": "r²SCAN", "starting_structure": "a calculated one from the Materials Project"}, "values": {"conductivity_W_per_m_K": 12, "conductivity_by_axis_W_per_m_K": {"a": 12, "b": 12, "c": 13}, "isotopically_pure_conductivity_W_per_m_K": 12, "conductivity_in_100_nm_grains_W_per_m_K": 7.3, "conductivity_by_axis_within_one_100_nm_grain_W_per_m_K": {"a": 7.2, "b": 7.2, "c": 7.6}, "frequency_below_which_heat_is_carried_in_100_nm_grains_cm-1": {"50%": 102, "90%": 167}, "percent_of_heat_by_the_lowest_three_branches_in_100_nm_grains": 75, "lattice_thermal_diffusivity_mm2_per_s": 4.9, "isochoric_heat_capacity_MJ_per_m3_K": 2.44, "heat_carriers": {"median_free_path_nm": 53, "median_speed_km_per_s": 3.3, "median_lifetime_ps": 14, "percent_of_heat_capacity_that_carries_half_the_heat": 1.6}, "frequency_below_which_heat_is_carried_cm-1": {"50%": 84, "90%": 147}, "percent_of_heat_by_frequency_cm-1": {"0 to 40": 19, "40 to 60": 10, "60 to 80": 18, "80 to 100": 15, "100 to 120": 15, "120 to 140": 12, "140 to 160": 4, "160 to 180": 3, "over 180": 5}, "percent_of_heat_by_branch": {"1": 34, "2": 19, "3": 30, "4": 5, "5": 3, "6": 1, "7 to 30": 8}, "modes_that_carry_the_most_heat": [{"branch": 3, "at": "q = (1/11, 0, 0)", "equivalent_wavevectors": 6, "frequency_cm-1": 38, "speed_km_per_s": 6.5, "lifetime_ps": 50, "percent_of_heat": 4.0}, {"branch": 3, "at": "q = (0, 0, 1/3)", "equivalent_wavevectors": 2, "frequency_cm-1": 40, "speed_km_per_s": 5.5, "lifetime_ps": 99, "percent_of_heat": 2.7}, {"branch": 1, "at": "q = (1/11, 0, 1/3)", "equivalent_wavevectors": 6, "frequency_cm-1": 28, "speed_km_per_s": 3.0, "lifetime_ps": 120, "percent_of_heat": 2.2}, {"branch": 1, "at": "q = (1/11, 0, 0)", "equivalent_wavevectors": 6, "frequency_cm-1": 21, "speed_km_per_s": 3.7, "lifetime_ps": 82, "percent_of_heat": 2.1}, {"branch": 1, "at": "q = (0, 1/11, 1/3)", "equivalent_wavevectors": 6, "frequency_cm-1": 28, "speed_km_per_s": 3.2, "lifetime_ps": 98, "percent_of_heat": 2.0}, {"branch": 3, "at": "q = (1/11, 0, 1/3)", "equivalent_wavevectors": 6, "frequency_cm-1": 59, "speed_km_per_s": 6.1, "lifetime_ps": 22, "percent_of_heat": 1.6}, {"branch": 3, "at": "q = (2/11, 1/11, 0)", "equivalent_wavevectors": 12, "frequency_cm-1": 97, "speed_km_per_s": 5.6, "lifetime_ps": 18, "percent_of_heat": 1.6}, {"branch": 3, "at": "q = (1/11, 1/11, 0)", "equivalent_wavevectors": 6, "frequency_cm-1": 65, "speed_km_per_s": 6.2, "lifetime_ps": 26, "percent_of_heat": 1.5}], "heat_capacity_weighted_anharmonic_linewidth_percent_of_frequency": 0.85, "cubic_forces_at_classical_thermal_displacements_percent_of_harmonic": 17, "four_phonon_percent_of_heat_carrying_phonons_scattering": 5, "tunnelling_percent_of_conductivity": 1}, "ground_state": {"method": "r²SCAN", "program": "dft", "energy_above_hull_meV_per_atom": 0, "magnetic_order": "none"}, "notes_on_the_results": {"notes": ["The conductivity would be 5% higher without four-phonon scattering, and 1% lower in the relaxation-time approximation.", "Our own correction for the longest sound waves, which phono3py's mesh samples poorly, gives 9% of the conductivity.", "By the fitted force constants, the lowest optical mode at Γ is 162 cm⁻¹, moving the atoms mostly along c, with 93% of its kinetic energy on Rh; and the lowest mode of the waves that double the cell, at q = (0, 1/2, 1), is 98 cm⁻¹, moving the atoms mostly along c, with 70% of its kinetic energy on Rh and 30% on S. A mode can be low because its atoms are heavy, so these shares needn't show which atom is held most loosely.", "A separate calculation of its harmonic spectrum, by frozen waves, found no imaginary mode at its own wavevectors.", "The remaining notes are on the crystal's structure and ground state.", "At its size, the gap in r²SCAN is typically 20 to 40% too narrow, by our tests, and can be under half the real one."]}, "run_times": {"this_property": ["Drawing of randomly displaced supercells: 1 s on 4 vCPUs (AMD EPYC).", "r²SCAN single point, 70 runs: from 7 s (50 atoms, 2×2×2 k-mesh) to 26 s (50 atoms, 3×3×3 k-mesh) on 16 vCPUs (AMD EPYC), summing to 13 min.", "r²SCAN single point, 30 runs: from 14 s (30 atoms, 12 k-points) to 24 s (30 atoms, 18 k-points) on 4 vCPUs (AMD EPYC), summing to 8.8 min.", "r²SCAN DFPT permittivity and Born charges with their ground state (10 atoms, 162 k-points, further k-points of its own for the field's response): 22 s on 16 vCPUs (AMD EPYC).", "phono3py and FourPhonon, phonon Boltzmann transport with three-phonon scattering and randomly sampled four-phonon processes, after a fit of force constants to given forces (10 atoms, 1,089 three-phonon q-points): 4.1 min on 16 vCPUs (Intel Xeon).", "Together these used 5.1 vCPU-hours."]}}